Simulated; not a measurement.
{"formula": "CaZrZn", "space_group": "I4/mmm", "property": "relaxed structure and formation energy", "method": {"name": "r²SCAN", "program": "dft", "known_error": "On alloys and other crystals with few anions or none in our tests, it missed measured formation enthalpies by 0.05 eV per atom and volumes by 1.5% on average. Its competing phases and elements may have used any of our builds. Put on one zero, their energies agreed within 0.13 meV per atom in nine of ten, but about one magnetic run in fifty ended in another state."}, "notes": ["A learned potential took the relaxation's first steps, and DFT finished it. No distortion of lower symmetry was looked for, except any that an order of spins or orbitals brings, so the crystal may be unstable against one.", "The hull is built from a list of measured and predicted phases of these elements, in the same method. Most of those were relaxed by a learned potential and then loosely by DFT, which in a few left the potential's cell as it was.", "In our tests the cohesive energies of 22 transition metals missed by 0.4 eV per atom on average, and a compound carries its elements' errors in proportion.", "The states at the Fermi level are averaged over about 0.1 eV.", "Our list of phases has no other structure of this formula, so none was compared."], "caution": "Some of these results are doubtful; see the notes after them.", "structure": {"cell": {"a": 3.467, "c": 24.922}, "sites": [["Ca", "4e", 0, 0, 0.0714], ["Zr", "4e", 0, 0, 0.2101], ["Zn", "4e", 0, 0, 0.3489]], "relaxed_in": "r²SCAN", "before_relaxation": {"source": "a calculated one from the Alexandria database", "space_group": "I4/mmm", "cell": {"a": 3.463, "c": 25.29}, "sites": [["Ca", "4e", 0, 0, 0.0711], ["Zr", "4e", 0, 0, 0.211], ["Zn", "4e", 0, 0, 0.3498]]}}, "values": {"formation_energy_eV_per_atom": -0.108, "energy_above_hull_meV_per_atom": 107, "cohesive_energy_eV_per_atom": 3.19, "band_gap_eV": 0.0, "states_at_fermi_level_per_eV_per_atom": 0.75, "unenhanced_sommerfeld_coefficient_mJ_per_K2_per_mol_of_atoms": 1.76, "density_g_per_cm3": 4.36, "volume_Å3_per_atom": 24.97, "magnetic_order": "none", "dimensions_of_bonding": 3, "is_polar": false, "nearest_neighbours_Å": {"Zr–Zn": 2.86, "Ca–Zn": 3.16}, "neighbours": {"Ca": "4 Zn at 3.16 Å, 1 Zr at 3.46 Å and 5 Ca (4 at 3.47 and 1 at 3.56 Å)", "Zr": "5 Zn (4 at 2.86 and 1 at 3.46 Å), 8 Zr (4 at 3.16 and 4 at 3.47 Å) and 1 Ca at 3.46 Å", "Zn": "5 Zr (4 at 2.86 and 1 at 3.46 Å), 4 Ca at 3.16 Å and 4 Zn at 3.47 Å"}, "lowest_mixture_of_other_formulas": [{"formula": "ZrZn", "space_group": "Pm-3m", "share_of_atoms": 0.667, "formation_energy_eV_per_atom": -0.322, "structure_is_from": "the Materials Project"}, {"formula": "Ca", "share_of_atoms": 0.333}], "energy_above_that_mixture_meV_per_atom": 107}, "notes_on_the_results": {"notes": ["In a separate calculation of its elastic constants at 0 K, a strain lowered the structure's energy, so it came out mechanically unstable. These values are for it undistorted.", "The formation energy is relative to fcc Ca, ω-Zr (lower in r²SCAN than its usual form) and hcp Zn.", "No lower state came from starting with parallel or opposed spins."]}, "run_times": {"relaxation_and_ground_state": ["The learned potential PET-MAD, first guess at the structure, which DFT may not use (6 atoms): 18 s on 4 vCPUs (AMD EPYC).", "r²SCAN single point, 11 runs: from 10 s (6 atoms, 288 k-points, light settings) to 31 s (12 atoms, 144 k-points, spin-polarised, light settings) on 4 vCPUs (Intel Xeon), summing to 3.6 min.", "r²SCAN single point, 4 runs (12 atoms, spin-polarised, light settings): from 6 s (144 k-points) to 17 s (196 k-points) on 16 vCPUs, summing to 50 s.", "r²SCAN relaxation (6 atoms, 256 k-points, 6 steps): 24 s on 4 vCPUs (Intel Xeon).", "r²SCAN single point with band energies (6 atoms, 288 k-points, bands at 157 k-points): 26 s on 4 vCPUs (Intel Xeon).", "Together these used 32 vCPU-minutes."]}}